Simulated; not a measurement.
{"formula": "CaTiO3", "space_group": "Pnma", "property": "barrier to an ion's migration", "of": {"ion": "Ca", "charge": 2, "mechanism": "vacancy", "path": "the easiest"}, "method": {"name": "r²SCAN in a supercell, on paths from nudged elastic bands in the learned potential PET-MAD", "program": "The DFT code, with UPET 0.3.1 and ASE 3.30 for the paths", "known_error": "For doubly charged ions in crystals without moments we have compared only four barriers with measurements, which plain r²SCAN missed by 0.1 to 0.3 eV, three of them too low; the highest of those barriers is about 2.7 eV."}, "notes": ["The barrier is the least energy, above the lowest form of one isolated vacancy, at which the hops that were found join into an endless path. The energy to make the vacancy, its binding to other defects, and zero-point motion are left out.", "The supercell has 80 atoms and repeats every 10.7 Å, with the crystal's lattice held. The vacancy is made by removing Ca²⁺, against a uniform background charge, so no polaron goes with it.", "The potential's own values and the size corrections come from structures that the learned potential PET-MAD relaxed and DFT didn't. The potential was trained on r²SCAN, and has no notion of charge.", "Each energy has its own size correction, for the strain between the defect and its periodic copies, which the potential finds in a cell of 320 atoms. By a sum over point charges, the charge's interaction with its copies makes the barrier too high by about 0.9 eV divided by the static permittivity, which wasn't calculated.", "Fixed settings of the search for hops, unless a run says otherwise: BFGS relaxes the defect's forms to 0.015 eV/Å or for 150 steps, whichever comes first. A band starts with 5 to 9 images between its ends, and has springs of 1 eV/Å² and the improved tangent. FIRE moves it to 0.3 eV/Å or for 25 steps, and then, with its top image climbing and looser limits for the others, to 0.04 eV/Å or for 80 steps. A band that passes a resting place is split there. A top image that hasn't settled is then moved on its own, by BFGS. A hop is given up if its ends relax to other places, if over 0.12 eV/Å is left on its top image, or if an atom jumps over 2.2 Å between images. In a larger cell BFGS relaxes each form and saddle to 0.01 eV/Å or for 110 steps, with a saddle kept from moving along its band. Any band still running 120 minutes into the search is stopped, and so is any relaxation at 180 minutes.", "Fixed settings of DFT's correction of a hop: it takes up to 10 quasi-Newton steps, which start from the potential's force constants and move no atom over 0.2 Å. They end once the next is predicted to change the energy by under 0.02 eV, or 0.06 after the last that is allowed, and that change is added. A saddle whose first forces reach 0.15 eV/Å (rms) is also tested by a step off it.", "The remaining notes are on the crystal's structure and ground state.", "The gap in r²SCAN is typically 20 to 30% too narrow, by our tests."], "caution": "Some of these results are doubtful; see the notes after them.", "structure": {"cell": {"a": 5.451, "b": 7.624, "c": 5.362}, "sites": [["Ca", "4c", 0.0419, 0.25, 0.4912], ["Ti", "4a", 0, 0, 0], ["O", "4c", 0.481, 0.25, 0.5768], ["O", "8d", 0.21, 0.5403, 0.7094]], "relaxed_in": "r²SCAN", "starting_structure": "a measured one from the Crystallography Open Database"}, "values": {"barrier_eV": 2.99, "path_crosses_the_crystal": "along a", "hops_calculated_in_DFT": [{"between": "two Ca sites", "length_Å": 3.89, "direction": "along ⟨101⟩", "saddle_above_the_lowest_form_eV": 2.99}, {"between": "two Ca sites", "length_Å": 3.84, "saddle_above_the_lowest_form_eV": 3.11}, {"between": "two Ca sites", "length_Å": 3.76, "direction": "along ⟨101⟩", "saddle_above_the_lowest_form_eV": 3.21}], "neighbours_of_the_moving_ion": {"at_the_limiting_saddle": "4 O at 2.10 to 2.21 Å and 4 Ti at 2.88 Å", "nearest_other_atom_there": "O at 2.97 Å", "nearest_O_there_had_they_not_moved": "1.62 to 2.23 Å", "nearest_O_when_it_is_on_its_lattice_site": "8 at 2.34 to 2.67 Å"}, "size_correction_in_the_barrier_eV": -0.08, "by_the_learned_potential_alone": {"barrier_eV": 2.98, "energies_along_the_limiting_hop_without_size_correction_eV": [0.0, 0.4, 1.86, 3.06, 2.51, 1.51, 0.75, 0.27, 0.01], "limiting_hop_bows_by_Å": 0.3}}, "ground_state": {"method": "r²SCAN", "program": "dft", "energy_above_hull_meV_per_atom": 0, "magnetic_order": "none"}, "notes_on_the_results": {"notes": ["On the potential's vacancy and saddle, r²SCAN found forces of 0.07 eV/Å (rms). Relaxing them in r²SCAN moved atoms by up to 0.07 Å. That took 1 step for the vacancy and 1 step for the saddle.", "Joining hops into one network in all three directions takes 3.11 eV, by a calculation that rests partly on structures which only the potential relaxed.", "In the supercell the potential has 3.06 eV for the saddle that limits its own easiest path, and on the same structures, with no atom moved, a second potential, PET-OMat, has 3.02 eV.", "The search follows a limited number of forms and hops, and can miss a lower path. Of 6 candidate hops, 3 were followed to a saddle."]}, "run_times": {"this_property": ["The learned potential PET-MAD, relaxations and nudged elastic bands for a vacancy's hops (79 atoms, at least 3 paths, minima and saddles relaxed again with 319 atoms): 5.1 min on 16 vCPUs (AMD EPYC).", "The learned potential PET-MAD, finite-difference Hessian to precondition DFT's steps, 4 runs (79 atoms): 74 to 98 s each on 4 vCPUs (AMD EPYC), summing to 5.9 min.", "r²SCAN single point, 9 runs (79 atoms, 1 k-point, charged cell): 57 to 71 s each on 4 vCPUs (Intel Xeon), summing to 9.8 min.", "Together these used 2.4 vCPU-hours."]}}